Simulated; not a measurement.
{"formula": "SrLa2H8", "space_group": "Immm", "property": "spin–orbit splittings at the band edges", "method": {"name": "r²SCAN with spin–orbit coupling", "program": "dft", "known_error": "In our tests on 11 semiconductors with no atom heavier than tellurium, r²SCAN's split-off energies were typically 5% under the measured ones (in Carrier and Wei, arXiv:cond-mat/0403409), while its gaps are usually too narrow, and its spin splittings have had only one test against measurement (Sakano et al., arXiv:1205.3005)."}, "notes": ["The bands, and so the gap, were made self-consistent with spin–orbit coupling, with no atom moved.", "The crystal has an inversion, which with time reversal keeps every level twofold, so no band's spins are split.", "Coordinates of k are in the reciprocal axes of the conventional cell.", "The remaining notes are on the crystal's structure and ground state.", "The gap in r²SCAN is typically 20 to 30% too narrow, by our tests."], "structure": {"cell": {"a": 4.021, "b": 5.56, "c": 12.056}, "sites": [["Sr", "2a", 0, 0, 0], ["La", "4i", 0, 0, 0.3219], ["H", "4h", 0, 0.2157, 0.5], ["H", "4j", 0.5, 0, 0.1823], ["H", "8l", 0, 0.273, 0.1568]], "relaxed_in": "r²SCAN", "starting_structure": "a calculated one from the Alexandria database"}, "values": {"r²SCAN_gap_without_the_coupling_eV": 1.76, "r²SCAN_gap_with_the_coupling_eV": 1.76, "valence_top_at": "near k = (0, 0.25, 1)", "conduction_bottom_at": "near k = (0.4, 0, 0.99)", "valence_spin_splitting_meV": 0, "valence_spin_splitting_coefficient_α_eV_Å": 0, "conduction_spin_splitting_meV": 0, "conduction_spin_splitting_coefficient_α_eV_Å": 0}, "ground_state": {"method": "r²SCAN", "program": "dft", "energy_above_hull_meV_per_atom": 0, "magnetic_order": "none"}, "notes_on_the_results": {"notes": ["Without the coupling, neither edge is a threefold level that lies clear of the other bands, so no split-off energy is given."]}, "run_times": {"this_property": ["r²SCAN+SOC single point with band energies (11 atoms, 64 k-points, with a search for the band edges over many further k-points): 7 s on 16 vCPUs (AMD EPYC)."]}}